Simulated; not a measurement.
{"formula": "Co2Ge3Te3", "space_group": "R-3", "property": "point defect", "of": {"defect": "I on Te's site", "site": ["Te", "18f", 0.018, 0.1791, 0.3344]}, "method": {"name": "DD-RSH-CAM supercell at one k-point, with the atoms held where r²SCAN left them after a search in PBEsol, and corrected for its size", "program": "VASP 6.6.1, with our DFT code for the band gap and the permittivities, and pydefect 0.10.1 for the correction", "known_error": "Seventeen donors' levels were 0.19 eV from measured ones on average, but the six deeper than 0.1 eV were 0.4 off and the worst 1.7."}, "caution": "Some of these results are doubtful; see the notes after them.", "structure": {"cell": {"a": 12.328, "c": 15.104}, "sites": [["Co", "6c", 0, 0, 0.2444], ["Co", "18f", 0.0013, 0.499, 0.2472], ["Ge", "18f", 0.0052, 0.8407, 0.1609], ["Ge", "18f", 0.0509, 0.782, 0.4488], ["Te", "18f", 0.018, 0.1791, 0.3344], ["Te", "18f", 0.0545, 0.601, 0.6014]], "relaxed_in": "r²SCAN", "starting_structure": "a calculated one from the Materials Project"}, "values": {"host_band_gap_eV": 0.83, "stable_charges": null, "transition_levels": null}, "ground_state": {"method": "r²SCAN", "program": "our DFT code", "energy_above_hull_meV_per_atom": 0, "magnetic_order": "none"}, "notes_on_the_results": {"notes": ["Charges from +1 to −1 were calculated, in a supercell of 64 atoms whose images lie 12.3 Å apart. There, at one mean-value k-point, away from Γ, VASP relaxed eleven defect structures with PBEsol, and then, with r²SCAN, the best at each charge that the defect held. A relaxation stops, often at its first step in the second functional, once it is predicted to gain under 4 meV more in the first or 8 meV in the second, and that gain is counted. One that runs out of steps may have up to 50 meV left. The size correction (after Kumagai and Oba) uses a static permittivity of 30. Of two sites it is on the one that is lowest at a charge of +1, by 0.02 eV in PBEsol. Its other charges were started only there, and on another site its levels may differ.", "VASP then ran DD-RSH-CAM on two of the defect's structures and on the perfect cell, with the atoms held. Those are the states that were stable in r²SCAN or might become so, and the hybrid hasn't tested any other charge. The valence-band top is the perfect cell's highest level, moved by r²SCAN's step from its k-point to the true top, and the gap of 0.8 eV is DD-RSH-CAM's by our DFT code. These values leave out spin–orbit coupling, which narrows the ground state's gap by 0.02 eV. DD-RSH-CAM's share of exact exchange falls from 100% at short range to 5% at long range, which is the inverse of the crystal's electronic permittivity, and is half way between at 0.4 Å. Where a band edge is made of d levels whose shell isn't full, DD-RSH-CAM's gap can be far too wide: by 1 to 3 eV in the monoxides from MnO to NiO (Liu et al., 2020, J. Phys.: Condens. Matter 32, 015502). In our tests it is 0.7 eV too wide in TiO₂, whose shell is empty, and in LiCoO₂, whose cobalt has no moment, it is 6.5 eV where HSE06 gives 4.2.", "The defect seems to be neutral at every Fermi level, with no level found in the gap. No positive state was found to be stable in the gap. No negative state was found to be stable in the gap.", "Counting from the valence-band top, the study from r²SCAN's energies, in HSE06's gap of 1.1 eV, has (+1/0) shallow, about 0.016 eV from the conduction-band bottom by a hydrogen-like model.", "At a charge of 0, with one unpaired electron, it has 2 Co at 2.51 to 2.56 Å and 1 Ge at 2.87 Å, where Te had 2 Co at 2.51 to 2.55 Å and 2 Ge at 2.75 to 2.93 Å (of which 1 Ge is now 3.21 Å away).", "At a charge of 0, DD-RSH-CAM leaves a force of 0.7 eV/Å, net of any in the perfect cell, on an atom, so that state might gain up to some tenths of an eV by relaxing. At a charge of 0 a carrier has a wide orbital, which in so small a cell gains up to 0.08 eV too much by exchange with itself, so it may be bound that much less.", "At a charge of 0 the host's own atoms have taken moments in the hybrid, which the runs without spin lack. That can make it far too stable, so these levels and energies can't be trusted. At a charge of −1 the extra electrons spread widely from each of the search's usual starting structures that settled in PBEsol, whose conduction band lies too low. So four distorted starting structures were relaxed again at a k-point where that band lies 0.10 eV higher. None gave a settled structure with those electrons localised in the gap. A DX centre isn't ruled out.", "In our runs such a defect very seldom keeps an odd electron at every Fermi level, so another stable charge and its level may well have been missed. Only the nearest neighbours are listed, so longer bonds may be left out.", "The remaining notes are on the crystal's structure and ground state.", "Without spin–orbit coupling, a narrow gap in r²SCAN of a compound of Sb, Te, Hg or Tl can be too wide as well as too narrow."]}, "run_times": {"this_property": ["Our DFT code, r²SCAN DFPT permittivity and Born charges with their ground state (32 atoms, 54 k-points, further k-points of its own for the field's response): 6.2 min on 16 vCPUs (AMD EPYC).", "Our DFT code, RPA@r²SCAN dielectric matrix at one q-point with its ground state (32 atoms, 1 k-point, 2,764 empty bands, 100 eV screening cutoff): 2.1 min on 16 vCPUs (AMD EPYC).", "Our DFT code, DD-RSH-CAM single point, 2 runs (32 atoms, 3×3×3 k-mesh): 6.1 to 6.3 min each on 32 vCPUs (AMD EPYC).", "Our DFT code, DD-RSH-CAM's screened stand-in single point with band energies (32 atoms, 3×3×3 k-mesh, bands at 4 k-points): 12 min on 32 vCPUs (AMD EPYC).", "Our DFT code, HSE06 single point with band energies (32 atoms, 3×3×3 k-mesh, bands at 4 k-points): 8.6 min on 32 vCPUs (AMD EPYC).", "Our DFT code, HSE06 single point (32 atoms, 3×3×3 k-mesh): 4.8 min on 32 vCPUs (AMD EPYC).", "Our DFT code, r²SCAN single point with band energies (32 atoms, 32 k-points, bands at 4 k-points): 13 s on 16 vCPUs (AMD EPYC).", "Our DFT code, r²SCAN DFPT Γ-point phonons, permittivity and Born charges with their ground state (32 atoms, 54 k-points, further k-points of its own for the field's response): 16 min on 16 vCPUs (AMD EPYC).", "pydefect, finite-size charge corrections, 11 runs: 2 to 3 s each on 4 vCPUs (AMD EPYC), summing to 25 s.", "Its runs, timed or not, include those on the perfect crystal, and the semilocal search for the defect's structures."]}}